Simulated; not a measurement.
{"formula": "RbKSr2Bi2", "space_group": "P4mm", "property": "band gap", "method": {"name": "HSE06, without phonons or spin–orbit coupling, but for the values that name the coupling", "program": "dft", "known_error": "In our tests on 56 compounds of Tl, Pb or Bi, HSE06 without spin–orbit coupling missed the measured gap by 0.5 eV on average, and was usually too wide."}, "notes": ["The change that spin–orbit coupling makes to the gap is from HSE06 made self-consistent with it.", "In our tests on 16 gaps under 4 eV, HSE06 with the coupling was 0.2 eV narrower than measured on average, and it can be 1 eV narrower in an ionic crystal."], "values": {"band_gap_eV": 1.21, "gap_type": "indirect", "valence_top_at": "M", "conduction_bottom_at": "Γ", "least_direct_gap_eV": 1.27, "least_direct_gap_at": "Γ", "band_gap_with_spin_orbit_eV": 0.83, "gap_type_with_spin_orbit": "direct, or nearly so", "least_direct_gap_with_spin_orbit_eV": 0.83}, "structure": {"cell": {"a": 5.665, "c": 8.601}, "sites": [["Rb", "1a", 0, 0, 0], ["K", "1b", 0.5, 0.5, 0.257], ["Sr", "2c", 0.5, 0, 0.6306], ["Bi", "1a", 0, 0, 0.4213], ["Bi", "1b", 0.5, 0.5, 0.8425]], "relaxed_in": "r²SCAN+rVV10", "starting_structure": "a calculated one from the Open Quantum Materials Database"}, "ground_state": {"method": "r²SCAN+rVV10", "program": "dft", "energy_above_hull_meV_per_atom": 44, "band_gap_eV": 1.1, "band_gap_with_spin_orbit_eV": 0.75, "magnetic_order": "none"}, "run_times": {"this_property": ["HSE06 single point (6 atoms, 64 k-points): 15 s on 16 vCPUs (Intel Xeon).", "HSE06 single point with band energies (6 atoms, 18 k-points, bands at 1 k-point): 14 s on 16 vCPUs (Intel Xeon).", "HSE06+SOC single point with band energies (6 atoms, 18 k-points, bands at 1 k-point): 40 s on 16 vCPUs (Intel Xeon).", "Together these used 18 vCPU-minutes."]}}